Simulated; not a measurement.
{"material": "amorphous Zr₀.₈B₀.₂O₁.₆₃N₀.₁₈ on monolayer MoS₂", "family": "amorphous insulators on monolayer channels", "design": {"channel": "MoS2", "host": "Zr", "guest": "B", "share": 0.2, "nitrogen": 0.1}, "what": "one periodic stack of amorphous Zr₀.₈B₀.₂O₁.₆₃N₀.₁₈ and monolayer MoS₂, with two interfaces", "formula": "Mo12Zr33B8H8N8O70S24", "method": "A stack is periodic, with one perfect trigonal prismatic sheet of 12 formula units between the two faces of a film of the insulator. The film was melted and quenched alone by the learned potential PET-MAD, with every mass set to 25 u, and four hydrogens on each face, which extra anions balance (two H₂O in an oxide). Restraints kept it within 21 Å, the anions apart, and each hydrogen on an anion near its face. That potential, with D3's dispersion, laid the sheet on the film and set the stack's height. Then r²SCAN+rVV10 relaxed its atoms for up to about eight steps at Γ, and r²SCAN at one other k-point lined up the sheet and the film's middle by the potentials at their atoms. The insulator's edges are medians over 6 cells of the glass alone, which PET-MAD quenched and r²SCAN relaxed. They are from PBE0 with 1/ε∞ of exact exchange, in one snapshot of PET-MAD's zero-point and 300 K vibrations. The sheet is cut from the 2H crystal, as r²SCAN+rVV10 relaxes that. Its edges are the free sheet's in HSE06, each moved as spin–orbit coupling moves r²SCAN's. The code is our DFT code, but for the crystal, the spin–orbit shifts and the glass's ε∞, which are VASP's.", "check_against_measurements": {"summary": "This method failed its check, against 20 barriers for holes by photoemission on MoS₂ and WS₂ of one or more layers. A change of insulator was 1.31 eV off (root mean square), where 0.5 was allowed and predicting no change gives 1.28. The values were 1.0 eV off, and the worst, one each of TiO₂ and ZnO, 2.5 eV. Three changes of channel on silica were 0.95 eV off, against 0.57. Six conduction edges by internal photoemission were from 0.4 eV too low to 1.4 eV too high. These figures are from before hydrogen was tethered to the anions in the melt. The channel's gap, which the barrier for electrons subtracts, is unchecked, as are the density, the permittivity and the bonds.", "properties": {}}, "caveats": ["The barriers rest on the dipoles of the film's faces, which the potential and the assumed amount of hydrogen set, and the standard errors leave that out. The potential feels no long-range field, and nothing keeps a film unpolarised. So a stack's barriers are for the film's middle, between faces whose own can differ by 2 eV. An insulator that is grown on a sheet may meet it quite differently, and its screening of the sheet's gap isn't included.", "A stack has a gap if r²SCAN gives it over 0.3 eV at its one k-point. The others are averaged in, and the mean is unsound if they are the majority.", "By our own rule, a cell is partly crystallised if its cations' strongest Bragg peak is over half a perfect crystal's. Glassy ones have 0.15 to 0.4 of it, and some lie between.", "The hybrid's gaps of these glasses can miss those of real films by about 2 eV either way. Silica's is 9.9 eV against a measured 8.9 (Afanas'ev and Stesmans, 2000).", "The quick quench leaves defects in some films, such as molecules of water, or silicon with under four anions."], "against_photoemission": "This very pair wasn't compared. In the check's ZrO₂ on monolayer MoS₂, the barrier for holes is 1.51 eV below one group's measured value. In the check's ZrO₂ on multilayer MoS₂, the barrier for holes is 0.23 eV above one group's measured value. Those two groups' measurements conflict by about 1.7 eV, once the calculated change with thickness is allowed for. Nitrogen moves the valence edge, and this design may miss by another amount.", "this_stack": {"electron_barrier_ev": 2.054, "hole_barrier_ev": 0.843, "r2scan_gap_at_one_k_point_ev": 2.121}, "mean_of_all_stacks": {"electron_barrier_ev": 1.737, "hole_barrier_ev": 1.161, "percent_with_a_gap": 100.0}, "partly_crystallised": false, "strongest_bragg_peak_of_the_cations": 0.205, "closest_pair_across_without_hydrogen": {"atoms": "S–O", "angstrom": 3.16}, "hydrogens_on_no_anion": 0, "oxygens_with_two_or_more_hydrogens": 0, "quench_ps": 13.8, "structure_from_learned_potential": {"lattice_angstrom": [[11.0, 0.0, 0.0], [-5.5, 9.526, 0.0], [0.0, 0.0, 28.089]], "sites_fractional": [["Mo", 0.169, 0.6664, 0.0534], ["S", 0.8349, 0.3329, 0.9982], ["S", 0.8346, 0.3328, 0.1084], ["Mo", 0.3344, 0.9992, 0.0539], ["S", 0.0019, 0.6669, 0.9982], ["S", 0.002, 0.6667, 0.1087], ["Mo", 0.1686, 0.1664, 0.0534], ["S", 0.8354, 0.8333, 0.9983], ["S", 0.8352, 0.8335, 0.1088], ["Mo", 0.336, 0.5, 0.053], ["S", 0.0019, 0.1659, 0.998], ["S", 0.0019, 0.1667, 0.1087], ["Mo", 0.5026, 0.8331, 0.0536], ["S", 0.1691, 0.5001, 0.9978], ["S", 0.1703, 0.5002, 0.1082], ["Mo", 0.5015, 0.3335, 0.0537], ["S", 0.1684, 0.9996, 0.9984], ["S", 0.1679, 0.0001, 0.1089], ["Mo", 0.6687, 0.667, 0.0535], ["S", 0.3352, 0.3327, 0.9981], ["S", 0.3346, 0.3337, 0.1087], ["Mo", 0.8351, 0.9996, 0.0535], ["S", 0.5027, 0.6673, 0.998], ["S", 0.5019, 0.6664, 0.1087], ["Mo", 0.6689, 0.1656, 0.0536], ["S", 0.3359, 0.8336, 0.9984], ["S", 0.3355, 0.8327, 0.109], ["Mo", 0.8349, 0.4998, 0.0535], ["S", 0.502, 0.1662, 0.9992], ["S", 0.5021, 0.1667, 0.1089], ["Mo", 0.0017, 0.8335, 0.0536], ["S", 0.6682, 0.5, 0.9983], ["S", 0.6688, 0.5007, 0.1089], ["Mo", 0.0022, 0.333, 0.0532], ["S", 0.6688, 0.9995, 0.9983], ["S", 0.6689, 0.9997, 0.1089], ["O", 0.8125, 0.0545, 0.4551], ["Zr", 0.2619, 0.6343, 0.6989], ["O", 0.1375, 0.5322, 0.3241], ["Zr", 0.3085, 0.0803, 0.5076], ["O", 0.7254, 0.492, 0.4508], ["Zr", 0.4237, 0.1382, 0.8274], ["O", 0.3994, 0.1654, 0.8931], ["O", 0.0096, 0.8876, 0.4079], ["O", 0.1448, 0.4447, 0.5092], ["O", 0.3002, 0.9724, 0.5785], ["Zr", 0.1898, 0.471, 0.3841], ["O", 0.9961, 0.3736, 0.4143], ["O", 0.7315, 0.1537, 0.348], ["O", 0.4847, 0.4866, 0.739], ["O", 0.0158, 0.4427, 0.2017], ["O", 0.2379, 0.4366, 0.7001], ["Zr", 0.5082, 0.6643, 0.5978], ["Zr", 0.3473, 0.2739, 0.7248], ["Zr", 0.0024, 0.6719, 0.661], ["O", 0.6286, 0.7174, 0.7183], ["O", 0.5419, 0.3062, 0.3849], ["O", 0.7447, 0.77, 0.4325], ["O", 0.6131, 0.3335, 0.8127], ["Zr", 0.7394, 0.2729, 0.6679], ["O", 0.509, 0.1183, 0.5216], ["O", 0.1999, 0.1389, 0.5579], ["B", 0.4781, 0.2328, 0.6471], ["Zr", 0.0837, 0.2692, 0.6701], ["Zr", 0.718, 0.3331, 0.4094], ["Zr", 0.9964, 0.6986, 0.5242], ["Zr", 0.5293, 0.712, 0.4107], ["Zr", 0.3189, 0.6968, 0.5013], ["O", 0.7538, 0.2592, 0.4781], ["O", 0.2252, 0.9743, 0.8122], ["Zr", 0.0463, 0.4502, 0.5746], ["O", 0.0161, 0.6794, 0.4496], ["B", 0.5026, 0.6207, 0.7388], ["O", 0.8993, 0.2779, 0.2882], ["O", 0.4387, 0.7282, 0.6554], ["O", 0.8523, 0.7358, 0.6753], ["O", 0.4143, 0.6676, 0.7507], ["O", 0.3347, 0.1829, 0.6494], ["O", 0.6153, 0.4101, 0.5495], ["N", 0.1231, 0.1461, 0.7246], ["O", 0.32, 0.243, 0.7958], ["B", 0.7913, 0.8051, 0.5493], ["Zr", 0.5755, 0.5041, 0.4974], ["B", 0.8045, 0.1561, 0.3071], ["Zr", 0.1985, 0.8802, 0.743], ["O", 0.7887, 0.6927, 0.5262], ["O", 0.4241, 0.5391, 0.5368], ["O", 0.4286, 0.787, 0.5645], ["O", 0.5423, 0.532, 0.6359], ["O", 0.8425, 0.4934, 0.3646], ["O", 0.1497, 0.6605, 0.5433], ["Zr", 0.1109, 0.0798, 0.7988], ["O", 0.1838, 0.6866, 0.2547], ["O", 0.6704, 0.0487, 0.5455], ["O", 0.5378, 0.8036, 0.4754], ["Zr", 0.1529, 0.9962, 0.611], ["N", 0.9883, 0.8814, 0.7663], ["O", 0.769, 0.0272, 0.288], ["Zr", 0.8475, 0.6758, 0.408], ["Zr", 0.9995, 0.4808, 0.269], ["Zr", 0.3728, 0.2935, 0.4152], ["N", 0.342, 0.8842, 0.4758], ["N", 0.7105, 0.8115, 0.5876], ["N", 0.5613, 0.1935, 0.6187], ["Zr", 0.6676, 0.555, 0.6881], ["B", 0.6371, 0.0443, 0.3772], ["Zr", 0.8212, 0.0414, 0.5866], ["O", 0.3989, 0.6418, 0.3512], ["O", 0.9567, 0.2195, 0.5457], ["O", 0.29, 0.0829, 0.4328], ["N", 0.385, 0.3027, 0.4906], ["O", 0.8375, 0.2948, 0.6034], ["B", 0.4689, 0.0395, 0.7244], ["O", 0.4981, 0.5171, 0.4289], ["O", 0.6515, 0.0005, 0.636], ["Zr", 0.5871, 0.8921, 0.7003], ["O", 0.528, 0.0363, 0.8204], ["O", 0.5896, 0.1014, 0.4117], ["O", 0.6128, 0.11, 0.718], ["N", 0.391, 0.8917, 0.7162], ["O", 0.3948, 0.1051, 0.74], ["O", 0.7907, 0.9867, 0.7176], ["B", 0.685, 0.44, 0.7875], ["O", 0.8063, 0.6707, 0.3375], ["O", 0.8143, 0.4856, 0.6661], ["O", 0.9191, 0.2768, 0.6878], ["O", 0.4758, 0.8885, 0.278], ["O", 0.0228, 0.7854, 0.5948], ["O", 0.9915, 0.0588, 0.6338], ["Zr", 0.9316, 0.935, 0.7029], ["Zr", 0.2315, 0.3244, 0.5315], ["N", 0.1084, 0.6773, 0.7234], ["O", 0.2504, 0.8243, 0.3634], ["Zr", 0.9473, 0.9725, 0.4609], ["O", 0.0904, 0.1812, 0.4702], ["O", 0.8574, 0.5373, 0.2805], ["Zr", 0.1926, 0.8675, 0.4247], ["O", 0.0966, 0.912, 0.498], ["O", 0.8935, 0.4838, 0.5405], ["Zr", 0.7023, 0.297, 0.5497], ["O", 0.599, 0.9091, 0.3789], ["O", 0.309, 0.6111, 0.4356], ["O", 0.7564, 0.5418, 0.7603], ["O", 0.2361, 0.3228, 0.3782], ["O", 0.0103, 0.1088, 0.8496], ["O", 0.1133, 0.5743, 0.6365], ["O", 0.1702, 0.365, 0.6019], ["O", 0.1255, 0.9065, 0.6782], ["Zr", 0.9474, 0.2579, 0.4732], ["Zr", 0.321, 0.7465, 0.3147], ["Zr", 0.5828, 0.0075, 0.4756], ["O", 0.8859, 0.9409, 0.5326], ["Zr", 0.4905, 0.9871, 0.587], ["O", 0.5496, 0.323, 0.6866], ["B", 0.83, 0.5659, 0.3245], ["H", 0.5767, 0.9297, 0.2763], ["H", 0.8255, 0.0352, 0.2608], ["H", 0.9669, 0.352, 0.1869], ["H", 0.2119, 0.7334, 0.2245], ["H", 0.4156, 0.1639, 0.9266], ["H", 0.9715, 0.1229, 0.8781], ["H", 0.6226, 0.0702, 0.8101], ["H", 0.923, 0.7883, 0.7825]]}, "structure_after_r2scan": {"lattice_angstrom": [[11.0, 0.0, 0.0], [-5.5, 9.526, 0.0], [0.0, 0.0, 28.089]], "sites_fractional": [["Mo", 0.1828, 0.6691, 0.0486], ["S", 0.8494, 0.3359, 0.9931], ["S", 0.8492, 0.3355, 0.104], ["Mo", 0.3487, 0.0021, 0.0489], ["S", 0.0158, 0.669, 0.9931], ["S", 0.0162, 0.6693, 0.1043], ["Mo", 0.183, 0.1692, 0.0487], ["S", 0.8495, 0.8359, 0.993], ["S", 0.8495, 0.836, 0.1042], ["Mo", 0.3495, 0.5025, 0.0484], ["S", 0.0164, 0.1693, 0.993], ["S", 0.0161, 0.1693, 0.1042], ["Mo", 0.5161, 0.8359, 0.0487], ["S", 0.1829, 0.5028, 0.9929], ["S", 0.1835, 0.5028, 0.1041], ["Mo", 0.5161, 0.3364, 0.049], ["S", 0.1828, 0.0025, 0.9931], ["S", 0.1823, 0.0024, 0.1044], ["Mo", 0.6828, 0.6693, 0.0486], ["S", 0.3496, 0.3358, 0.9931], ["S", 0.3492, 0.3362, 0.1043], ["Mo", 0.8494, 0.0024, 0.0486], ["S", 0.5163, 0.6695, 0.993], ["S", 0.5159, 0.6691, 0.1042], ["Mo", 0.6833, 0.1687, 0.0488], ["S", 0.3493, 0.8362, 0.9931], ["S", 0.3492, 0.8354, 0.1044], ["Mo", 0.8492, 0.5026, 0.0488], ["S", 0.5166, 0.1691, 0.9942], ["S", 0.5162, 0.1691, 0.1044], ["Mo", 0.0161, 0.836, 0.0486], ["S", 0.6825, 0.5024, 0.9932], ["S", 0.6829, 0.5031, 0.1044], ["Mo", 0.0166, 0.3363, 0.0485], ["S", 0.6827, 0.0023, 0.993], ["S", 0.6829, 0.002, 0.1043], ["O", 0.8099, 0.0539, 0.4558], ["Zr", 0.257, 0.6314, 0.7006], ["O", 0.1354, 0.5278, 0.3229], ["Zr", 0.3052, 0.0794, 0.5093], ["O", 0.7238, 0.4933, 0.453], ["Zr", 0.4175, 0.1352, 0.8277], ["O", 0.3895, 0.1706, 0.8935], ["O", 0.0046, 0.8846, 0.4094], ["O", 0.141, 0.4445, 0.5106], ["O", 0.2974, 0.9723, 0.5797], ["Zr", 0.1871, 0.4707, 0.3846], ["O", 0.9939, 0.3733, 0.4153], ["O", 0.7291, 0.1535, 0.3496], ["O", 0.4818, 0.4862, 0.741], ["O", 0.0167, 0.4533, 0.2021], ["O", 0.2366, 0.4342, 0.7018], ["Zr", 0.5031, 0.6618, 0.5991], ["Zr", 0.343, 0.2743, 0.7262], ["Zr", 0.9984, 0.6706, 0.6619], ["O", 0.627, 0.7158, 0.7191], ["O", 0.541, 0.307, 0.3876], ["O", 0.7401, 0.7687, 0.4341], ["O", 0.6082, 0.3322, 0.8142], ["Zr", 0.7363, 0.2697, 0.6698], ["O", 0.5059, 0.1171, 0.5222], ["O", 0.1956, 0.1371, 0.5591], ["B", 0.474, 0.2304, 0.6483], ["Zr", 0.0806, 0.2683, 0.6713], ["Zr", 0.717, 0.334, 0.4118], ["Zr", 0.9904, 0.6958, 0.5261], ["Zr", 0.5245, 0.7097, 0.4121], ["Zr", 0.3142, 0.6911, 0.5031], ["O", 0.7548, 0.2625, 0.4802], ["O", 0.2194, 0.9734, 0.8136], ["Zr", 0.042, 0.4486, 0.5763], ["O", 0.0117, 0.6773, 0.4515], ["B", 0.501, 0.6206, 0.7399], ["O", 0.8901, 0.2762, 0.2878], ["O", 0.4333, 0.7241, 0.6567], ["O", 0.8475, 0.7327, 0.6763], ["O", 0.4142, 0.67, 0.7514], ["O", 0.3299, 0.1783, 0.651], ["O", 0.6096, 0.4075, 0.5503], ["N", 0.1191, 0.1448, 0.7256], ["O", 0.3133, 0.2409, 0.7966], ["B", 0.7874, 0.8057, 0.5507], ["Zr", 0.5714, 0.5033, 0.4986], ["B", 0.7997, 0.1547, 0.3084], ["Zr", 0.1924, 0.8779, 0.7444], ["O", 0.7847, 0.6931, 0.5277], ["O", 0.42, 0.5389, 0.5378], ["O", 0.4226, 0.7843, 0.5662], ["O", 0.5393, 0.5303, 0.637], ["O", 0.8402, 0.4936, 0.366], ["O", 0.1446, 0.658, 0.5444], ["Zr", 0.1042, 0.08, 0.7996], ["O", 0.1696, 0.6955, 0.2581], ["O", 0.6664, 0.0458, 0.546], ["O", 0.533, 0.7993, 0.4774], ["Zr", 0.1507, 0.9961, 0.6126], ["N", 0.9839, 0.8823, 0.767], ["O", 0.7677, 0.0254, 0.2904], ["Zr", 0.8432, 0.6753, 0.4094], ["Zr", 0.9925, 0.4804, 0.27], ["Zr", 0.3687, 0.2912, 0.4164], ["N", 0.3401, 0.8815, 0.4769], ["N", 0.705, 0.8121, 0.5883], ["N", 0.5585, 0.1932, 0.6197], ["Zr", 0.6639, 0.5516, 0.6892], ["B", 0.6352, 0.0454, 0.3794], ["Zr", 0.817, 0.042, 0.588], ["O", 0.393, 0.6424, 0.3527], ["O", 0.9584, 0.2205, 0.5465], ["O", 0.2857, 0.0809, 0.4343], ["N", 0.3808, 0.3016, 0.4917], ["O", 0.833, 0.2855, 0.6047], ["B", 0.4645, 0.0387, 0.7256], ["O", 0.4952, 0.5153, 0.43], ["O", 0.6452, 0.9982, 0.6372], ["Zr", 0.5807, 0.8888, 0.7017], ["O", 0.5212, 0.0334, 0.8259], ["O", 0.589, 0.1038, 0.4138], ["O", 0.6086, 0.1085, 0.7196], ["N", 0.3858, 0.8913, 0.7162], ["O", 0.3916, 0.1045, 0.7426], ["O", 0.7857, 0.9855, 0.7178], ["B", 0.6808, 0.4372, 0.7884], ["O", 0.7918, 0.6637, 0.3394], ["O", 0.8107, 0.4825, 0.6668], ["O", 0.9179, 0.2775, 0.6898], ["O", 0.4748, 0.8873, 0.2809], ["O", 0.0197, 0.7849, 0.596], ["O", 0.9872, 0.058, 0.6353], ["Zr", 0.9243, 0.932, 0.7031], ["Zr", 0.2254, 0.3218, 0.533], ["N", 0.1038, 0.6754, 0.725], ["O", 0.2452, 0.8197, 0.3657], ["Zr", 0.9432, 0.971, 0.4625], ["O", 0.087, 0.1793, 0.4713], ["O", 0.8469, 0.5332, 0.2818], ["Zr", 0.1885, 0.8649, 0.4272], ["O", 0.0937, 0.9098, 0.4991], ["O", 0.8878, 0.4834, 0.545], ["Zr", 0.6971, 0.2949, 0.5515], ["O", 0.5951, 0.9097, 0.3821], ["O", 0.3055, 0.6069, 0.437], ["O", 0.7518, 0.5386, 0.761], ["O", 0.2331, 0.3229, 0.3792], ["O", 0.9976, 0.1115, 0.8482], ["O", 0.11, 0.5724, 0.6381], ["O", 0.1686, 0.3658, 0.6034], ["O", 0.1204, 0.9034, 0.6795], ["Zr", 0.9444, 0.257, 0.4741], ["Zr", 0.3136, 0.7455, 0.3155], ["Zr", 0.5768, 0.002, 0.4765], ["O", 0.8829, 0.9418, 0.5343], ["Zr", 0.4865, 0.9847, 0.5878], ["O", 0.5442, 0.3207, 0.6879], ["B", 0.8206, 0.5622, 0.3261], ["H", 0.5754, 0.9253, 0.2799], ["H", 0.8247, 0.0345, 0.2632], ["H", 0.9703, 0.3685, 0.1837], ["H", 0.1906, 0.7443, 0.2282], ["H", 0.4401, 0.1787, 0.9224], ["H", 0.9896, 0.1599, 0.8753], ["H", 0.6125, 0.0468, 0.8191], ["H", 0.9152, 0.7922, 0.7842]]}, "definitions": "The barrier for holes is the channel's valence edge less the insulator's, and that for electrons is the insulator's conduction edge less the channel's. By our own rule, the glass's valence edge passes over one filled level for every 20 anions, which in oxides usually puts it 0.2 to 0.7 eV under the highest, and with nitrogen can put it further. Its conduction edge passes over up to as many empty levels that are spread over fewer than ten atoms.", "run_times": ["r²SCAN and HSE06 on the channel in our DFT code, 2 runs (3 to 12 atoms): 8 to 30 s each on 16 vCPUs (AMD EPYC, Intel Xeon).", "melt, quench and vibrations of the glass with PET-MAD, 6 runs (104 atoms): 1,571 to 3,755 s each on 4 vCPUs (AMD EPYC).", "r²SCAN relaxation of the glass in our DFT code, 6 runs (104 atoms): 183 to 572 s each on 16 vCPUs (AMD EPYC).", "levels of the glass in our DFT code, once with HSE06 and twice with dielectric-dependent PBE0, 6 runs (104 atoms): 199 to 357 s each on 16 vCPUs (AMD EPYC, Intel Xeon).", "melt and quench of the film with PET-MAD, 16 runs (127 atoms): 1,242 to 2,470 s each on 4 vCPUs (AMD EPYC, Intel Xeon).", "relaxation of the sheet on the film with PET-MAD and D3, 16 runs (163 atoms): 419 to 796 s each on 4 vCPUs (AMD EPYC).", "r²SCAN+rVV10 relaxation of the stack in our DFT code, 16 runs (163 atoms): 75 to 118 s each on 16 vCPUs (AMD EPYC, Intel Xeon)."]}